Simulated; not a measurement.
{"material": "amorphous SiO₂/largely crystalline HfO₂ with an oxide layer of In, at 3.6×10¹⁴ cations/cm²", "family": "thinner and thicker dipole layers between amorphous silica and largely crystalline hafnia", "design": {"dopant": "In", "codopant": null, "share": 50, "cations": 4}, "added_cations_1e14_per_cm2": {"In": 3.63}, "method": "Learned potentials made this structure. NEP89 quenched the two films, and PET-MAD relaxed them, and then, with every mass set to 25 u, melted the middle of the stack at 5000 K, held it at 3200 K for 4.5 ps, cooled it to 1400 K in 9 ps and then to 100 K, and relaxed it. r²SCAN at 500 eV (PAW, Γ point, dipole correction) then relaxed it for up to 12 steps, towards 0.12 eV/Å. Atoms tagged 0 stayed where the potentials put them, and those tagged 2 moved as one body. The undoped stacks' and crystalline oxides' values were calculated beforehand in the DFT code, with the same PAW files. A threshold shift is the vacuum step of a blank, which is the same stack with a layer of HfO₂, less this stack's. The blank's layer has as many cations as this one. What HSE06 adds to the blank is taken from a blank with eight. No cell was tested for whether bonds still join the silica to the hafnia.", "check_against_measurements": "At this dose the method failed its check. With La, Al and Y, mean shifts from the blank were 0.165 V off, where predicting no shift gives 0.166, though the three came out in the measured order. From the stack with no layer, which wasn't the check's zero, they were 0.05 V off. The measured values were interpolated or scaled from other doses, and the other elements and quantities are unchecked at this one. No measured shift was compared for In.", "limits": "There is no silicon channel, gate metal or fixed charge, and the layer was put at the interface by hand. The potentials have no explicit long-range electrostatics. PET-MAD's energies favour large dipoles more than r²SCAN's do, so it probably exaggerates differences between layers. The slab's free faces can set its gap. The melt's height is fixed by an assumed volume for each oxide, which the added thickness mostly repeats.", "note": "This is one small glass. Its step scatters from glass to glass by 0.6 to 1.2 V, depending on the layer, so only the mean of many is a prediction. A state's shares are as the DFT code divides it among the atoms, and another division would give other shares.", "zero_of_the_shifts": "The blank only adds HfO₂ to HfO₂, which should shift nothing, yet its vacuum step lies 0.21 ± 0.05 V from that of the stack with no layer, for an unknown cause. So the zero of these shifts is unsure by about that much, and those from the blank were mostly more negative than the measured ones. This layer's mean shift is negative from the blank and positive from the stack with no layer, so the calculation doesn't show which way it moves a threshold.", "threshold_shift_of_all_cells_V": {"mean": -0.152, "standard_error": 0.062, "cells": 127, "mean_from_the_stack_with_no_layer": 0.06}, "r2SCAN": {"vacuum_step_hafnia_less_silica_eV": -0.574, "slab_gap_eV": 2.898, "highest_filled_state_shares": {"O": 0.94, "Si": 0.0, "Hf": 0.04, "In": 0.01}, "lowest_empty_state_shares": {"O": 0.53, "Si": 0.02, "Hf": 0.05, "In": 0.41}, "threshold_shift_V": -0.545, "largest_force_left_eV_per_angstrom": 2.246, "dopants": {"In": {"effective_coordination_number": 4.38, "oxygen_bond_angstrom": 2.113, "share_of_its_oxygens_on_Si": 0.14, "share_of_its_oxygens_on_Hf": 0.93}}, "Si_O_Si_bridges": 47, "oxygens_on_one_Si": 2, "O_O_bonds": 0}, "HSE06_on_that_structure": {"vacuum_step_hafnia_less_silica_eV": -0.613, "slab_gap_eV": 3.947}, "structure_from_the_learned_potentials": {"cell_angstrom": [10.5, 10.5, 28.0], "elements": "O O O O Si O O Si O O O Si O O Si O O Si O O O O O O O O O O Si O Si O Si O O Si O Si O O O O Si O Si O O Si O O Si Si Si O O Si O O O O O Si Si O Si Si O Si Si Si O O O O O O O O O O O Hf Hf O Hf Hf O O O O O O O O O O O O O Hf O Hf O Hf O O O Hf O O O O Hf O O O O O Hf O Hf O Hf Hf Hf Hf Hf Hf Hf Hf O O O Hf Hf O O Hf O O O Hf O Hf O In O In O O O O In In", "tags": "1011110101001111001100110100100110001000100101010101011100000001010010011121111122212121112221212222221212111222111122121121111121221222222211121111111111", "positions_angstrom": [[1.402, 1.943, 10.044], [8.316, 8.392, 5.538], [5.12, 4.349, 12.177], [1.808, 0.386, 12.07], [2.515, 1.588, 11.208], [8.6, 4.93, 12.275], [6.318, 6.711, 5.359], [4.55, 3.012, 12.937], [1.421, 1.264, 5.613], [6.29, 0.78, 10.336], [6.534, 1.057, 6.038], [5.37, 5.598, 6.051], [4.608, 9.202, 10.414], [4.39, 5.11, 9.685], [8.532, 9.125, 11.614], [10.317, 2.889, 12.56], [9.181, 1.003, 5.68], [1.27, 0.757, 8.91], [7.612, 10.297, 12.312], [7.876, 2.391, 11.721], [0.269, 9.429, 5.814], [5.67, 9.144, 5.846], [8.205, 7.633, 12.198], [3.218, 7.397, 9.225], [2.613, 5.385, 7.654], [6.633, 5.982, 10.853], [7.86, 4.992, 8.216], [8.038, 2.604, 7.396], [5.104, 5.54, 11.08], [3.978, 0.631, 5.814], [2.709, 4.539, 6.27], [9.121, 6.265, 10.082], [3.563, 7.993, 10.702], [3.137, 3.019, 6.567], [5.168, 0.045, 8.111], [8.206, 8.943, 8.438], [1.116, 9.871, 9.717], [0.126, 0.5, 6.197], [1.202, 4.577, 5.678], [2.591, 0.856, 7.983], [3.099, 2.664, 12.263], [9.595, 8.329, 7.86], [6.825, 8.054, 6.121], [4.292, 6.855, 11.61], [2.78, 1.459, 6.482], [3.771, 1.096, 10.309], [8.992, 4.563, 5.876], [8.139, 6.222, 11.384], [10.44, 6.802, 5.886], [5.593, 1.754, 12.729], [10.389, 5.257, 6.358], [1.139, 9.596, 11.323], [3.793, 6.082, 8.495], [10.129, 9.373, 11.851], [9.432, 3.707, 10.092], [6.834, 1.18, 11.807], [3.939, 5.173, 5.382], [8.042, 10.459, 7.873], [7.034, 8.044, 7.75], [0.086, 0.824, 7.809], [4.993, 6.322, 7.452], [9.786, 8.22, 6.244], [7.77, 4.099, 6.866], [8.18, 9.041, 10.034], [9.235, 4.966, 9.085], [4.935, 0.143, 9.722], [6.305, 4.276, 6.208], [5.329, 0.082, 6.488], [9.108, 3.449, 11.687], [7.97, 1.132, 6.761], [10.423, 5.112, 7.993], [2.191, 8.372, 11.489], [1.478, 3.282, 14.998], [9.856, 3.691, 18.964], [5.754, 7.055, 22.586], [6.826, 4.666, 16.649], [4.616, 3.525, 19.078], [4.508, 1.971, 16.992], [4.962, 0.031, 18.805], [7.319, 7.458, 15.507], [8.516, 1.804, 20.824], [1.796, 8.8, 22.213], [4.383, 0.052, 21.113], [1.637, 5.773, 16.455], [9.63, 3.554, 21.113], [5.778, 5.126, 18.477], [5.795, 5.298, 20.63], [9.875, 7.115, 18.972], [9.98, 8.763, 16.925], [4.375, 6.889, 15.072], [8.196, 7.05, 22.639], [2.944, 0.051, 22.637], [3.268, 5.302, 20.825], [4.198, 5.033, 17.01], [0.503, 7.053, 22.585], [1.824, 3.612, 18.102], [5.754, 3.551, 22.588], [0.546, 8.8, 20.628], [2.944, 3.551, 22.641], [1.796, 5.301, 22.213], [8.195, 0.051, 22.637], [7.048, 8.8, 22.214], [4.738, 8.529, 17.114], [1.797, 1.799, 22.213], [1.923, 6.981, 18.704], [0.545, 5.302, 20.626], [9.972, 0.063, 18.872], [0.872, 8.82, 18.472], [7.087, 6.832, 18.465], [3.267, 1.803, 20.824], [8.518, 8.801, 20.824], [8.516, 5.302, 20.823], [8.513, 7.357, 17.13], [7.131, 3.603, 18.844], [9.535, 5.489, 17.03], [9.331, 0.367, 15.046], [8.195, 3.553, 22.64], [5.794, 1.793, 20.631], [3.262, 6.997, 17.129], [0.544, 1.792, 20.629], [2.972, 3.25, 16.433], [7.471, 1.596, 17.307], [7.047, 1.8, 22.215], [5.974, 8.569, 18.62], [3.574, 10.468, 17.012], [0.6, 5.405, 18.478], [0.945, 1.714, 18.484], [8.519, 3.466, 17.325], [4.382, 3.552, 21.117], [5.834, 1.961, 18.501], [2.944, 7.051, 22.638], [5.795, 8.799, 20.63], [2.062, 0.007, 18.776], [9.633, 0.052, 21.112], [7.047, 5.301, 22.215], [3.267, 8.801, 20.823], [0.504, 3.553, 22.582], [4.382, 7.053, 21.114], [5.754, 0.052, 22.586], [0.503, 0.052, 22.585], [10.019, 1.96, 17.088], [8.962, 0.159, 16.955], [9.099, 3.635, 15.223], [9.633, 7.052, 21.111], [4.502, 10.238, 15.244], [5.628, 8.581, 15.138], [4.393, 3.506, 14.496], [0.212, 4.876, 15.306], [2.112, 1.397, 16.696], [4.579, 6.913, 18.958], [2.263, 8.787, 16.884], [7.515, 9.277, 17.584], [5.482, 5.194, 15.222], [10.281, 2.02, 14.438]]}, "structure_after_r2SCAN": {"cell_angstrom": [10.5, 10.5, 28.0], "elements": "O O O O Si O O Si O O O Si O O Si O O Si O O O O O O O O O O Si O Si O Si O O Si O Si O O O O Si O Si O O Si O O Si Si Si O O Si O O O O O Si Si O Si Si O Si Si Si O O O O O O O O O O O Hf Hf O Hf Hf O O O O O O O O O O O O O Hf O Hf O Hf O O O Hf O O O O Hf O O O O O Hf O Hf O Hf Hf Hf Hf Hf Hf Hf Hf O O O Hf Hf O O Hf O O O Hf O Hf O In O In O O O O In In", "tags": "1011110101001111001100110100100110001000100101010101011100000001010010011121111122212121112221212222221212111222111122121121111121221222222211121111111111", "positions_angstrom": [[1.395, 1.953, 10.018], [8.316, 8.392, 5.538], [5.217, 4.304, 12.13], [1.703, 0.44, 12.075], [2.508, 1.555, 11.152], [8.52, 4.919, 12.273], [6.318, 6.711, 5.359], [4.606, 2.898, 12.747], [1.421, 1.264, 5.613], [6.357, 0.805, 10.234], [6.534, 1.057, 6.038], [5.37, 5.598, 6.051], [4.781, 9.128, 10.402], [4.379, 5.091, 9.675], [8.571, 9.074, 11.608], [10.479, 3.228, 12.646], [9.181, 1.003, 5.68], [1.27, 0.757, 8.91], [7.639, 10.245, 12.238], [8.116, 2.252, 11.699], [0.269, 9.429, 5.814], [5.67, 9.144, 5.846], [8.202, 7.605, 12.197], [3.252, 7.403, 9.238], [2.613, 5.385, 7.654], [6.637, 5.996, 10.782], [7.86, 4.992, 8.216], [8.038, 2.604, 7.396], [5.128, 5.516, 11.051], [3.978, 0.631, 5.814], [2.709, 4.539, 6.27], [9.137, 6.256, 10.09], [3.655, 7.996, 10.702], [3.137, 3.019, 6.567], [5.168, 0.045, 8.111], [8.206, 8.943, 8.438], [1.144, 9.873, 9.714], [0.126, 0.5, 6.197], [1.202, 4.577, 5.678], [2.591, 0.856, 7.983], [3.163, 2.707, 12.03], [9.595, 8.329, 7.86], [6.825, 8.054, 6.121], [4.338, 6.831, 11.611], [2.78, 1.459, 6.482], [3.732, 0.907, 10.313], [8.992, 4.563, 5.876], [8.124, 6.215, 11.367], [10.44, 6.802, 5.886], [5.682, 1.701, 12.536], [10.389, 5.257, 6.358], [1.174, 9.578, 11.311], [3.793, 6.082, 8.495], [10.177, 9.274, 11.798], [9.456, 3.716, 10.089], [6.957, 1.136, 11.705], [3.939, 5.173, 5.382], [8.042, 10.459, 7.873], [7.034, 8.044, 7.75], [0.086, 0.824, 7.809], [4.993, 6.322, 7.452], [9.786, 8.22, 6.244], [7.77, 4.099, 6.866], [8.209, 9.005, 10.027], [9.235, 4.966, 9.085], [4.998, 0.096, 9.72], [6.305, 4.276, 6.208], [5.329, 0.082, 6.488], [9.177, 3.497, 11.699], [7.97, 1.132, 6.761], [10.423, 5.112, 7.993], [2.312, 8.446, 11.495], [1.6, 2.483, 14.584], [9.794, 2.944, 18.356], [5.697, 6.282, 22.01], [6.966, 4.051, 16.197], [4.563, 2.756, 18.489], [4.514, 1.222, 16.42], [4.901, -0.73, 18.244], [7.005, 6.555, 14.901], [8.46, 1.031, 20.248], [1.74, 8.028, 21.636], [4.326, -0.721, 20.537], [1.731, 4.825, 15.876], [9.574, 2.781, 20.537], [5.799, 4.378, 17.971], [5.738, 4.526, 20.054], [9.762, 6.32, 18.37], [9.9, 7.929, 16.334], [4.148, 6.214, 14.552], [8.139, 6.277, 22.062], [2.888, -0.721, 22.061], [3.211, 4.529, 20.249], [4.288, 4.407, 16.56], [0.447, 6.281, 22.008], [1.809, 2.854, 17.689], [5.697, 2.778, 22.012], [0.49, 8.027, 20.051], [2.888, 2.778, 22.064], [1.739, 4.528, 21.636], [8.139, -0.722, 22.06], [6.992, 8.028, 21.638], [4.674, 7.826, 16.527], [1.74, 1.027, 21.636], [1.827, 6.209, 18.1], [0.488, 4.529, 20.05], [9.89, -0.749, 18.287], [0.798, 8.033, 17.891], [7.053, 6.109, 17.972], [3.211, 1.03, 20.248], [8.462, 8.028, 20.247], [8.459, 4.53, 20.246], [8.472, 6.496, 16.604], [7.079, 2.792, 18.3], [9.643, 4.781, 16.314], [9.426, -0.445, 14.476], [8.139, 2.78, 22.064], [5.738, 1.021, 20.054], [3.207, 6.257, 16.539], [0.487, 1.02, 20.052], [3.026, 2.633, 16.031], [7.46, 0.792, 16.759], [6.99, 1.027, 21.638], [5.907, 7.825, 18.035], [3.499, 9.748, 16.47], [0.591, 4.598, 17.846], [0.925, 0.94, 17.941], [8.493, 2.653, 16.76], [4.325, 2.78, 20.54], [5.803, 1.192, 17.939], [2.888, 6.278, 22.062], [5.739, 8.027, 20.054], [1.992, -0.787, 18.236], [9.576, -0.72, 20.535], [6.991, 4.529, 21.638], [3.211, 8.029, 20.247], [0.448, 2.781, 22.006], [4.326, 6.281, 20.537], [5.698, -0.72, 22.01], [0.447, -0.721, 22.008], [10.025, 1.114, 16.527], [8.912, -0.678, 16.383], [9.086, 2.756, 14.787], [9.576, 6.28, 20.535], [4.32, 9.566, 14.626], [5.404, 7.894, 14.518], [4.424, 3.159, 14.306], [0.234, 4.078, 14.501], [2.113, 0.7, 16.234], [4.537, 6.224, 18.404], [2.181, 8.05, 16.318], [7.443, 8.452, 16.895], [5.673, 4.831, 14.811], [10.473, 1.245, 14.195]]}, "run_times": ["melt and quench of 2 cells with the learned potential PET-MAD, 64 runs (154 atoms): 1,990 to 5,156 s each on 4 vCPUs (AMD EPYC, Intel Xeon).", "r²SCAN relaxation, 127 runs (154 atoms): 94 to 569 s each on 16 vCPUs (AMD EPYC, Intel Xeon).", "HSE06 single point, 4 runs (154 atoms): 332 to 412 s each on 16 vCPUs (AMD EPYC)."]}